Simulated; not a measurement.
{"formula": "Rb2AgCdCl5", "space_group": "Cmc2_1", "property": "band gap", "method": {"name": "HSE06, without phonons or spin–orbit coupling, but for the values that name the coupling", "program": "dft", "known_error": "In our tests on 80 compounds of Cu or Ag, HSE06 missed the measured gap by 0.35 eV on average, and was usually too narrow."}, "notes": ["Coordinates of k are in the reciprocal axes of the conventional cell."], "caution": "The crystal's structure or ground state is in some doubt; see the notes after the results.", "values": {"band_gap_eV": 3.68, "gap_type": "direct", "valence_top_at": "Γ", "conduction_bottom_at": "Γ", "least_direct_gap_eV": 3.68, "band_gap_with_spin_orbit_eV": 3.61}, "structure": {"cell": {"a": 4.105, "b": 18.125, "c": 13.231}, "sites": [["Rb", "4a", 0, 0.1087, 0], ["Rb", "4a", 0, 0.1373, 0.3821], ["Ag", "4a", 0, 0.4701, 0.2352], ["Cd", "4a", 0, 0.2084, 0.6738], ["Cl", "4a", 0, 0.0658, 0.6322], ["Cl", "4a", 0, 0.2833, 0.042], ["Cl", "4a", 0, 0.3106, 0.3061], ["Cl", "4a", 0, 0.35, 0.6887], ["Cl", "4a", 0, 0.4924, 0.9132]], "relaxed_in": "r²SCAN+rVV10", "starting_structure": "a calculated one from the Alexandria database"}, "ground_state": {"method": "r²SCAN+rVV10", "program": "dft", "energy_above_hull_meV_per_atom": 25, "band_gap_eV": 2.68, "magnetic_order": "none"}, "notes_on_the_results": {"notes": ["The valence bands are as high at the zone-boundary point k = (0, 1, 0), to within 0.01 eV.", "The gap with spin–orbit coupling is HSE06's, less the 0.07 eV that the coupling takes from the gap in r²SCAN on this structure.", "The remaining notes are on the crystal's structure and ground state.", "The crystal's relaxation moved far from the starting structure."]}, "run_times": {"this_property": ["HSE06 single point with band energies (18 atoms, 20 k-points, bands at 2 k-points): 17 s on 16 vCPUs (AMD EPYC).", "r²SCAN single point, 2 runs (18 atoms): 23 s (20 k-points) and 57 s (80 k-points) on 4 vCPUs (Intel Xeon).", "r²SCAN single point with band energies (18 atoms, 20 k-points, bands at 48 k-points): 23 s on 16 vCPUs (Intel Xeon).", "r²SCAN single point with band energies (18 atoms, 20 k-points, bands at 8 k-points): 33 s on 4 vCPUs (Intel Xeon).", "r²SCAN+SOC single point with band energies (18 atoms, 20 k-points, with a search for the band edges over many further k-points): 60 s on 16 vCPUs (AMD EPYC).", "Together these used 34 vCPU-minutes.", "Of these, the runs added for a study of the band edges with spin–orbit coupling (methods run: r²SCAN, r²SCAN+SOC) used 30 vCPU-minutes.", "A calculation may also rest on runs that weren't added for it."]}}